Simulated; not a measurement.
{"formula": "CuAu3In", "space_group": "Pmmn", "property": "orbital make-up of the electronic states", "method": {"name": "r²SCAN, with Löwdin's projections of the states", "program": "our DFT code", "known_error": "In our tests on 61 crystals, our DFT code and VASP agreed within 0.05 eV on a centre and 1 point on a share nine times in ten, but another choice of orbitals often changes a share by 10 to 60% of itself, and typically moves a centre by 0.1 eV, or by 0.3 for an early metal's d and 0.7 for a metal's p."}, "notes": ["Our DFT code projects the states on free atoms' orbitals, made orthogonal by Löwdin's method, and our own script averages over energy, so counts and shares are approximate.", "A shell's centre is the mean energy of the middle 80% of its filled states, over all its element's atoms, and its marks are the means around their 10% and 90% points. Its count includes its share of the bonds, so a formally empty shell has one too.", "Energies are from the Fermi level, and states are counted down to −12 eV, or −17 for In 5s and In 5p. A shell may have gaps between its marks, so its centre is a mean and needn't be a level. Weight in a distant band can pull a mark far out, and the centre too.", "Densities of states are of both spins, and are converged to about 5%, except beside narrow peaks and in dips. Those at the Fermi level are averaged over about 0.1 eV, so beside a steep edge they take in its tail.", "The rest of the states lies in shells that aren't named, such as most elements' outer s, or in no orbital, as between the atoms. Most metals' empty p shells aren't projected on, so their neighbours' counts and shares take in part of that weight.", "These states are calculated without spin–orbit coupling, which would split Au 5d and In 5p."], "values": {"filled_shells": {"Cu 3d": {"electrons_per_atom": 9.8, "centre_eV": -2.27, "lower_mark_eV": -4.1, "upper_mark_eV": -1.6}, "Au 5d": {"electrons_per_atom": 9.7, "centre_eV": -4.79, "lower_mark_eV": -6.5, "upper_mark_eV": -2.9}, "In 5s": {"electrons_per_atom": 1.3, "centre_eV": -5.7, "lower_mark_eV": -8.8, "upper_mark_eV": -1.1}, "In 5p": {"electrons_per_atom": 2.2, "centre_eV": -3.82, "lower_mark_eV": -7.6, "upper_mark_eV": -0.5}}, "states_at_the_fermi_level_per_eV_per_atom": 0.34, "mean_states_per_eV_per_atom_in_ranges_from_the_fermi_level": {"−1.5 to 0 eV": 0.36, "−0.3 to 0 eV": 0.33, "0 to 0.3 eV": 0.32, "0 to 1.5 eV": 0.29}, "shares_at_the_fermi_level_percent": {"In 5p": 28, "Au 5d": 18, "In 5s": 8, "Cu 3d": 7, "the rest": 39}, "states_at_the_fermi_level_per_eV_per_atom_of_its_element": {"Cu 3d": 0.12, "Au 5d": 0.11, "In 5s": 0.13, "In 5p": 0.48}}, "structure": {"origin_choice": 2, "cell": {"a": 4.198, "b": 5.518, "c": 7.929}, "sites": [["Cu", "2a", 0.25, 0.25, 0.1256], ["Au", "2b", 0.25, 0.75, 0.0672], ["Au", "4e", 0.25, 0.5004, 0.7421], ["In", "2b", 0.25, 0.75, 0.4358]], "relaxed_in": "r²SCAN", "starting_structure": "a calculated one from the Alexandria database"}, "ground_state": {"method": "r²SCAN", "program": "our DFT code", "energy_above_hull_meV_per_atom": 52, "magnetic_order": "none"}, "notes_on_the_results": {"notes": ["Within 1.5 eV of the Fermi level the density of states, per eV and atom and averaged over about 0.1 eV, is highest (0.57) at the lower end of that range. Within 1.5 eV of the Fermi level it is lowest (0.21) at the upper end of that range.", "The remaining notes are on the crystal's structure and ground state.", "Another structure of this formula, one from Alexandria in space group P2_1/c, lies 22 meV per atom below the crystal."]}, "run_times": {"this_property": ["Our DFT code, r²SCAN single point with density of states (10 atoms, 315 k-points, 1,728-point k-mesh for the density of states): 43 s on 16 vCPUs (Intel Xeon)."]}}